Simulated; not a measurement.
{"series": "Core levels after a step on bare Pt(111): HfL₄ dissociates at its bond to L", "what_changes": "the ligand L", "about": "These values are gathered from the members' own records, and the series may have further members that aren't given here. A pair of members is compared in the methods that have both. The methods disagree on it if two put it in opposite orders, each by more than any stated margin, and it's otherwise too close to tell if one is within that margin. Signs are counted likewise. A percentage is null where the mean size is within the margin. Agreement between methods doesn't show that they're right.", "quantities": [{"quantity": "Hf 4f7/2 binding energy from the Fermi level, in eV", "methods_and_checks": ["Plane-wave PAW DFT in VASP 6.6.1, as the difference of total energies with and without a core hole, corrected on a surface for the hole's periodic images. Each functional takes the same structure, which r²SCAN+rVV10 in our DFT code relaxed, mostly from a learned potential's proposal. Each element's binding energies are tied to one measured line, so the functionals' agreement on their size shows little, and it's their changes between members that test them. The runs have a frozen core, and on our test molecules r²SCAN's 2p shifts of Al, Si, P and S were on average 6 to 7% larger than all-electron PySCF's, by up to 0.6 eV, and some metals' were off by as large a share or more. A small shift whose initial- and final-state parts nearly cancel can be off by a larger one. A member with unlike atoms of an element gives the sort that its note names. Unless the quantity names an element, that atom can be of another element from one member to the next, as the one that binds comes first. Outside metals each face has its own zero, its vacuum level, so a change of binding energy between faces includes that of their potentials, and spectra wouldn't show it as it stands. Members can differ in their site and coverage, and their own records have the known errors."], "members": [{"member": "Cl", "note": "4f7/2 of Hf in Cl3Hf, bonded to 3 Cl, and to 3 Pt of the surface; its own record has a doubt; its sort is unchecked against measurements", "r²SCAN": 15.62, "RPBE": 15.49, "PBEsol": 15.38}, {"member": "NMe₂", "note": "4f7/2 of Hf in C6H18HfN3, bonded to 3 N, and to 3 Pt of the surface; its own record has a doubt; its sort is unchecked against measurements", "r²SCAN": 15.03, "RPBE": 14.92, "PBEsol": 14.78}], "agreement": {"margin": 0.1, "all methods": {"on_each_member's_sign": {"agree": 2, "disagree": 0}, "on_each_pair's_order": {"agree": 1, "disagree": 0}}, "RPBE against r²SCAN": {"on_each_member's_sign": {"agree": 2, "disagree": 0}, "on_each_pair's_order": {"agree": 1, "disagree": 0}, "mean_difference": -0.12, "mean_absolute_difference_as_percent_of_the_mean_size": 0.8, "mean_absolute_difference_in_changes_between_members_as_percent_of_their_mean_size": 3.4}, "PBEsol against r²SCAN": {"on_each_member's_sign": {"agree": 2, "disagree": 0}, "on_each_pair's_order": {"agree": 1, "disagree": 0}, "mean_difference": -0.245, "mean_absolute_difference_as_percent_of_the_mean_size": 1.6, "mean_absolute_difference_in_changes_between_members_as_percent_of_their_mean_size": 1.7}}}, {"quantity": "shift from the substrate's own line, of a surface atom that the species has changed, in eV", "methods_and_checks": ["Plane-wave PAW DFT in VASP 6.6.1, as the difference of total energies with and without a core hole, corrected on a surface for the hole's periodic images. Each functional takes the same structure, which r²SCAN+rVV10 in our DFT code relaxed, mostly from a learned potential's proposal. Each element's binding energies are tied to one measured line, so the functionals' agreement on their size shows little, and it's their changes between members that test them. The runs have a frozen core, and on our test molecules r²SCAN's 2p shifts of Al, Si, P and S were on average 6 to 7% larger than all-electron PySCF's, by up to 0.6 eV, and some metals' were off by as large a share or more. A small shift whose initial- and final-state parts nearly cancel can be off by a larger one. A member with unlike atoms of an element gives the sort that its note names. Unless the quantity names an element, that atom can be of another element from one member to the next, as the one that binds comes first. Outside metals each face has its own zero, its vacuum level, so a change of binding energy between faces includes that of their potentials, and spectra wouldn't show it as it stands. Members can differ in their site and coverage, and their own records have the known errors."], "members": [{"member": "Cl", "note": "4f7/2 of surface Pt bonded to 9 Pt, and to Cl of the species; its own record has a doubt; its sort is unchecked against measurements", "r²SCAN": -0.11, "RPBE": -0.14, "PBEsol": -0.14}, {"member": "NMe₂", "note": "4f7/2 of surface Pt bonded to 9 Pt, and to N of the species; its own record has a doubt; its sort is unchecked against measurements", "r²SCAN": 0.36, "RPBE": 0.29, "PBEsol": 0.29}], "agreement": {"margin": 0.1, "all methods": {"on_each_member's_sign": {"agree": 2, "disagree": 0}, "on_each_pair's_order": {"agree": 1, "disagree": 0}}, "RPBE against r²SCAN": {"on_each_member's_sign": {"agree": 2, "disagree": 0}, "on_each_pair's_order": {"agree": 1, "disagree": 0}, "mean_difference": -0.05, "mean_absolute_difference_as_percent_of_the_mean_size": 21.3, "mean_absolute_difference_in_changes_between_members_as_percent_of_their_mean_size": 8.5}, "PBEsol against r²SCAN": {"on_each_member's_sign": {"agree": 2, "disagree": 0}, "on_each_pair's_order": {"agree": 1, "disagree": 0}, "mean_difference": -0.05, "mean_absolute_difference_as_percent_of_the_mean_size": 21.3, "mean_absolute_difference_in_changes_between_members_as_percent_of_their_mean_size": 8.5}}}]}